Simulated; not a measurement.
{"formula": "RbGaAl2Br8", "space_group": "R-3", "property": "refractive index and optical absorption", "method": {"name": "r²SCAN+rVV10 by independent particles, moved to HSE06's gap, without excitons, local fields, phonons or spin–orbit coupling", "program": "dft", "known_error": "In our tests on 54 crystals with direct gaps over 1.2 eV, it missed the refractive index measured below the gap by 3% on average, while Abbe numbers were about a quarter too high, and absorption near the edge was often only half the measured."}, "notes": ["The onsets rest on HSE06's gap, which is too narrow in such halides, and leave out excitons, which lower a real edge and so take back part of that error. In our tests on five, that gap lay from 1.5 eV under the measured edge of absorption to 0.3 above it.", "Coordinates of k are in the reciprocal axes of the conventional cell.", "The remaining notes are on the crystal's structure and ground state.", "The gap of a halide in r²SCAN+rVV10 is typically 25 to 35% too narrow, by our tests."], "structure": {"cell": {"a": 6.859, "c": 28.846}, "sites": [["Rb", "3a", 0, 0, 0], ["Ga", "3b", 0, 0, 0.5], ["Al", "6c", 0, 0, 0.255], ["Br", "6c", 0, 0, 0.3347], ["Br", "18f", -0.0039, 0.3699, 0.4378]], "relaxed_in": "r²SCAN+rVV10", "starting_structure": "a calculated one from the Alexandria database"}, "values": {"refractive_index_at_long_wavelengths": 1.84, "electronic_permittivity": 3.37, "refractive_index_at_589_nm": 1.88, "refractive_index_at_589_nm_by_polarisation": {"across c": 1.89, "along c": 1.88}, "birefringence_at_long_wavelengths": 0.007, "birefringence_at_589_nm": 0.008, "abbe_number": 25, "onset_of_direct_absorption_at_1_per_μm_eV": 4.77, "onset_above_band_gap_eV": 0.15, "onset_of_direct_absorption_at_10_per_μm_eV": 4.98, "direct_absorption_at_589_nm_per_μm": 0, "efficiency_of_an_ideal_solar_cell_0.5_μm_thick_by_direct_absorption_percent": 0.0}, "ground_state": {"method": "r²SCAN+rVV10", "program": "dft", "energy_above_hull_meV_per_atom": 9, "magnetic_order": "none"}, "notes_on_the_results": {"notes": ["Every transition is moved up by 0.52 eV, which makes the least direct gap 4.75 eV, as in HSE06. The band gap in HSE06 is 4.62 eV, and without phonons nothing is absorbed between the two.", "The transition across r²SCAN+rVV10's least direct gap, at the zone-boundary point k = (0, 0, 1.5), is allowed: its Kane energy 2|p|²/m is 1.47 eV, as a mean over polarisations (0.00 across c and 4.4 along c).", "Some polarisation reaches 1 per μm at 4.75 eV, and at 4.93 eV all of them do, a spread of 0.17 eV. By axis, it is first reached at 4.93 eV across c and 4.75 eV along c.", "Up to 12 eV, the mean ε₂, smoothed by 0.1 eV, has peaks of 4.5 at 5.2 eV, 3.2 at 6.5 eV, 5.4 at 9.3 eV and 4.1 at 10.8 eV."]}, "run_times": {"this_property": ["HSE06 single point with band energies (12 atoms, 16 k-points, bands at 5 k-points): 21 s on 16 vCPUs (Intel Xeon).", "r²SCAN+rVV10 single point with independent-particle optics (12 atoms, 49 k-points, 110 bands, k·p interpolation between the k-points): 52 s on 4 vCPUs (Intel Xeon).", "r²SCAN+rVV10 single point with independent-particle optics (12 atoms, 49 k-points, 1 k-point for the optics, 33 empty bands): 41 s on 4 vCPUs (Intel Xeon).", "Together these used 12 vCPU-minutes."]}}